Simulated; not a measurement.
{"step": "Si3H8* + F* → SiH3SiH2SiH2* + HF*", "face": "Ti₅Si₃(0001)", "about": "Part of a network of reactions for the thermal atomic layer deposition of Ti5Si3 on itself. The slab was cut from the crystal at rev-vdW-DF2's lattice (a = 7.444, c = 5.105 Å), and is 7.7 Å thick, with its lowest 53% of atoms held and Si and Ti outermost. In rev-vdW-DF2 it had the lowest surface energy of 13 endings of 3 low-index faces that aren't polar, each in its smallest cell, at chemical potentials midway between those of the film's equilibria with its two neighbouring solids. It's a magnet in rev-vdW-DF2, with up to 0.3 μB on an atom, and the learned potentials that proposed its structures take no spin. In rev-vdW-DF2's tests of this slab with Cl, CO and an adatom, a finer k-mesh than the energies' moved an energy of adsorption by up to 0.005 eV (0.2%), and more held layers by 0.08 eV (3.8%), where the percentages are of those energies' mean size. The moments lie in the slab's held underside, and the calculated crystal has none. They vary by a few μB a cell with the method and the k-mesh, at little cost in energy. r²SCAN+rVV10 would make the clean slab a stronger magnet, and 10 meV an atom lower than without spin, but that state isn't used.", "method": "Plane-wave PAW DFT in our DFT code. rev-vdW-DF2 made the structures and vibrations, from starts that learned potentials proposed, and r²SCAN+rVV10, optB88-vdW and RPBE are single points on those structures. optB88-vdW is close kin to rev-vdW-DF2, so their agreement shows little, and RPBE has no dispersion, so it binds large fragments too weakly. A star marks what is adsorbed. Each fragment is alone in its cell on a clean face, where a film that grows is crowded and rough. Energies are electronic, with no zero-point energy unless they say so. The slab is Ti54Si36, with its lowest 48 atoms held, in a cell of 1.44 nm² by 25 Å, with a dipole correction. Its k-mesh is 2×2 shifted for structures and 3×3 shifted for energies, which are extrapolated from a Gaussian smearing of 0.2 eV. Each energy had a search for lower electronic states. rev-vdW-DF2's also tested for a magnet, and the other methods have spin only where it found one. Wavenumbers are with the slab held still, so by the reduced mass the stretch of a bond to one of its atoms is too low, by up to about half where that atom is much the lighter. Reactants and products are each at their lowest found, and apart, from runs that aren't among those timed here. For a metal complex that any cycle doses, a whole silane, H2, O2, O3 and N2O, that is only among the forms in which it lands from the gas. Atoms count as bonded within 1.22 times the sum of their covalent radii plus 0.1 Å, and hollows of different stacking aren't told apart.", "search": "The learned potential PET-MAD began 36 scans and 80 guesses with the bonds half made, and refined the lowest. Another learned potential climbed from 32 copies of the lowest tops. DFT tried 2 of the lowest paths, and a lower one may exist. Moves between sites and conformers are taken to be faster than the step. One calculator jumped between all these structures, which is the likely cause of any warning on its trajectory's energy.", "known_errors": ["Against 15 barriers of small molecules on Ru, Rh, Ir and NiAl, derived from measurements (three are those of functionals that match molecular beams, one of them RPBE), the mean absolute error was 0.41 eV (46% of the mean size) in rev-vdW-DF2, 0.50 (55%) in r²SCAN+rVV10, 0.35 (39%) in optB88-vdW and 0.16 (18%) in RPBE. On average rev-vdW-DF2 put the 7 from the gas 0.56 eV (77%) too low, the 5 splittings on the surface 0.29 eV (31%) too low and the 3 recombinations 0.28 eV (22%) too high. In rev-vdW-DF2, 29 differences between them of over 0.2 eV (0.87 on average) were 58% off, and 86% had the right sign. So rev-vdW-DF2 missed our pass mark (0.2 eV and 25%, with differences under 50% off and 85% right in sign). RPBE met it. Trends between faces are barely tested. No measured case had a halogen, a precursor or a large ligand, or was on Mo or a silicide.", "A random 162 steps were searched again on PET-MAD alone, about three times as hard and from another seed. In rev-vdW-DF2 its top was over 0.1 eV lower (about 14% of a typical barrier) in 24, and that much higher in 11. Only 10 of the lower ones were converged saddles that lead to the products, and those were at most 0.5 eV lower.", "As a test of the program alone, VASP made r²SCAN+rVV10 single points on the same structures for 1099 steps of smaller fragments without spin. Its barriers differed from our DFT code's by a mean 0.004 eV (0.6% of their mean size), and by at most 0.03."], "outcome": "On the lowest proposed path DFT couldn't converge this step's saddle, so the barrier is only an estimate, which may be too high or too low. The top is no stationary point: DFT relaxed it with its reacting coordinates held where PET-MAD's path was highest, and with springs on any other bond within the adsorbate that was about to part. ", "in_rev-vdW-DF2": {"apart": {"Si3H8*": "Si to 1 Ti; H to 1 Ti (×3); Si to 3 Ti", "F*": "F to 3 Ti", "HF*": "F to 1 Ti", "SiH3SiH2SiH2*": "Si to 3 Si and 3 Ti; H to 1 Ti (×4); Si to 1 Ti; Si to 3 Ti"}, "at_the_top": {"bonds_to_the_slab_Å": {"Si1–Ti(s)": [2.72], "H3–Ti(s)": [1.99], "Si5–Ti(s)": [2.56, 2.58, 2.77], "H6–Ti(s)": [1.93], "Si8–Si(s)": [2.46], "Si8–Ti(s)": [2.54], "H11–Si(s)": [1.82], "H11–Ti(s)": [2.0], "F12–Ti(s)": [1.99]}, "own_bonds_Å": {"Si1–H2": 1.49, "Si1–H3": 1.55, "Si1–H4": 1.49, "Si1–Si5": 2.4, "Si5–H6": 1.62, "Si5–H7": 1.53, "Si5–Si8": 2.75, "Si8–H9": 1.5, "Si8–H10": 1.5, "H11–F12": 1.26}, "bader_charge_e": -1.36, "bader_charges_e": {"Si1": 1.7, "Si5": 0.76, "Si8": 1.2, "F12": -0.67}, "work_function_eV": {"clean": 4.54, "with_it": 4.62}, "d_band_centre_of_the_bonded_atoms_when_clean_eV": 0.95, "moment_of_the_cell_μB": {"clean": 2.07, "with_it": 3.51}, "largest_move_of_a_slab_atom_Å": 0.26, "wavenumbers_cm-1": "1042i 64 68 105 109 154 159 186 210 256 276 285 383 436 442 456 476 505 518 551 597 613 641 762 894 916 1105 1156 1228 1488 1756 1937 2080 2109 2148 2163"}}, "doubts": ["Some of these results are doubtful; see the notes after them."], "notes_on_the_results": {"doubts": ["Si3H8* has no spin in r²SCAN+rVV10, which would make the slab a stronger magnet. Its energy includes rev-vdW-DF2's change with spin less the clean slab's, of -0.02 eV.", "Si3H8* had the program's warning on its electronic state: unconfirmed state.", "F* has no spin in r²SCAN+rVV10, which would make the slab a stronger magnet. Its energy includes rev-vdW-DF2's change with spin less the clean slab's, of -0.04 eV.", "F* had the program's warning on its electronic state: changed order, unconfirmed state.", "HF* has no spin in r²SCAN+rVV10, which would make the slab a stronger magnet. Its energy includes rev-vdW-DF2's change with spin less the clean slab's, of -0.01 eV.", "HF* had the program's warning on its electronic state: unconfirmed state.", "SiH3SiH2SiH2* has no spin in r²SCAN+rVV10, which would make the slab a stronger magnet. Its energy includes rev-vdW-DF2's change with spin less the clean slab's, of -0.02 eV.", "SiH3SiH2SiH2* had the program's warning on its electronic state: unconfirmed state.", "The top has no spin in r²SCAN+rVV10, which would make the slab a stronger magnet. Its energy includes rev-vdW-DF2's change with spin less the clean slab's, of -0.06 eV.", "The top had the program's warning on its electronic state: unconfirmed state."]}, "run_times": ["a search for a fragment's poses with the learned potential PET-MAD (101 atoms): 1,584 s on 16 vCPUs (Intel Xeon).", "a search for a step's saddles with the learned potential PET-MAD (102 atoms): 5,653 s on 16 vCPUs (AMD EPYC).", "rev-vdW-DF2 search for a saddle and its ends in our DFT code, with the learned potential PET-MAD choosing the steps (102 atoms): 9,884 s on 16 vCPUs (AMD EPYC).", "rev-vdW-DF2 relaxation of a slab in our DFT code (90 atoms): 360 s on 16 vCPUs (AMD EPYC).", "rev-vdW-DF2 single point on a slab in our DFT code, with a search for lower electronic states, 4 runs (90 to 102 atoms): 38 to 9,352 s each on 16 vCPUs (AMD EPYC, Intel Xeon).", "r²SCAN+rVV10 single point on a slab in our DFT code, with a search for lower electronic states, 2 runs (90 to 102 atoms): 182 to 334 s each on 16 vCPUs (AMD EPYC, Intel Xeon).", "optB88-vdW single point on a slab in our DFT code, with a search for lower electronic states (90 atoms): 889 s on 16 vCPUs (AMD EPYC).", "RPBE single point on a slab in our DFT code, with a search for lower electronic states (90 atoms): 1,175 s on 16 vCPUs (AMD EPYC).", "searches for saddles and their ends with a learned potential, and not DFT (102 atoms): 39 s on one shared H100.", "rev-vdW-DF2 single point on a slab in our DFT code, with a search for lower electronic states (102 atoms): 1,357 s on 32 vCPUs (AMD EPYC).", "optB88-vdW single point on a slab in our DFT code, with a search for lower electronic states (102 atoms): 771 s on 32 vCPUs (AMD EPYC).", "RPBE single point on a slab in our DFT code, with a search for lower electronic states (102 atoms): 584 s on 32 vCPUs (AMD EPYC).", "rev-vdW-DF2 force constants of an adsorbate by finite differences in our DFT code, 2 runs (102 atoms): 2,716 to 2,827 s each on 16 vCPUs (Intel Xeon)."]}